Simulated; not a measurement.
{"formula": "Nb3Ir4Zn", "space_group": "P4/mmm", "property": "plasma frequency and Fermi velocity", "method": {"name": "r²SCAN", "program": "The DFT code and BoltzTraP2 26.3.1", "known_error": "In our tests on 28 metals, its plasma frequencies missed the measured ones by 13% in the median and were mostly too high, most of all in the magnets Fe and FeSn, at 1.7 and 2.6 times the measured."}, "notes": ["BoltzTraP2 interpolated the bands from 1056 irreducible k-points. The sums over the Fermi surface are at 300 K, without spin–orbit coupling. The plasma frequency is Drude's, unscreened. All electrons are taken to have one mean free path λ, which isn't calculated. Correlations that make electrons heavier are left out."], "values": {"plasma_frequency_eV": 6.77, "rms_fermi_velocity_1e5_m_per_s": 5.96, "resistivity_times_mean_free_path_1e-16_ohm_m2": 6.87, "lowest_plasma_frequency_eV": 5.95, "highest_plasma_frequency_eV": 7.14, "resistivity_times_mean_free_path_along_best_axis_1e-16_ohm_m2": 6.12, "resistivity_times_mean_free_path_along_worst_axis_1e-16_ohm_m2": 9.1}, "structure": {"cell": {"a": 2.89, "c": 14.673}, "sites": [["Nb", "1a", 0, 0, 0], ["Nb", "2g", 0, 0, 0.2616], ["Ir", "2h", 0.5, 0.5, 0.1298], ["Ir", "2h", 0.5, 0.5, 0.3861], ["Zn", "1b", 0, 0, 0.5]], "relaxed_in": "r²SCAN", "starting_structure": "a calculated one from the Alexandria database"}, "ground_state": {"method": "r²SCAN", "program": "dft", "energy_above_hull_meV_per_atom": 59, "magnetic_order": "none"}, "notes_on_the_results": {"notes": ["The plasma frequency is 7.14 eV in the ab plane and 5.95 along c, with a root mean square of 6.77. On their own k-mesh, these sums have 0.75 states per eV and atom at the Fermi level.", "The resistivity times λ is 6.12 × 10⁻¹⁶ Ω m² in the ab plane and 9.10 along c, with a harmonic mean of 6.87."]}, "run_times": {"this_property": ["r²SCAN single point with band energies, 2 runs (8 atoms, 392 k-points): 15 s (bands at 77 k-points) and 22 s (bands at 180 k-points) on 4 vCPUs (AMD EPYC).", "r²SCAN single point with band energies, 5 runs (8 atoms, 392 k-points): from 11 s (bands at 429 k-points) to 20 s (bands at 1,056 k-points) on 16 vCPUs (AMD EPYC), summing to 70 s.", "BoltzTraP2, band interpolation and Boltzmann transport, 4 runs (8 atoms, 12 bands): from 14 s (180 irreducible k-points) to 23 s (1,056 irreducible k-points) on 4 vCPUs (AMD EPYC), summing to 69 s.", "Together these used 26 vCPU-minutes."]}}